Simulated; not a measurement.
{"formula": "NaSiP", "space_group": "Cmcm", "property": "plasma frequency and Fermi velocity", "method": {"name": "r²SCAN", "program": "The DFT code and BoltzTraP2 26.3.1", "known_error": "In our tests on 28 metals, its plasma frequencies missed the measured ones by 13% in the median and were mostly too high, most of all in the magnets Fe and FeSn, at 1.7 and 2.6 times the measured."}, "notes": ["BoltzTraP2 interpolated the bands from 5520 irreducible k-points. The sums over the Fermi surface are at 300 K, without spin–orbit coupling. The plasma frequency is Drude's, unscreened. All electrons are taken to have one mean free path λ, which isn't calculated. Correlations that make electrons heavier are left out."], "caution": "Some of these results are doubtful; see the notes after them.", "structure": {"cell": {"a": 3.519, "b": 15.875, "c": 4.297}, "sites": [["Na", "4c", 0, 0.1815, 0.25], ["Si", "4c", 0, 0.9607, 0.25], ["P", "4c", 0, 0.3714, 0.25]], "relaxed_in": "r²SCAN", "starting_structure": "a calculated one from the Alexandria database"}, "values": {"plasma_frequency_eV": 0.56, "rms_fermi_velocity_1e5_m_per_s": 2.56, "resistivity_times_mean_free_path_1e-16_ohm_m2": 456, "lowest_plasma_frequency_eV": 0.23, "highest_plasma_frequency_eV": 0.76, "resistivity_times_mean_free_path_along_best_axis_1e-16_ohm_m2": 266, "resistivity_times_mean_free_path_along_worst_axis_1e-16_ohm_m2": null}, "ground_state": {"method": "r²SCAN", "program": "dft", "energy_above_hull_meV_per_atom": 43, "magnetic_order": "none"}, "notes_on_the_results": {"notes": ["The plasma frequency is 0.76 eV along c, 0.54 along a and 0.23 along b, with a root mean square of 0.56. On their own k-mesh, these sums have 0.036 states per eV and atom at the Fermi level.", "The resistivity times λ is 266 × 10⁻¹⁶ Ω m² along c, 465 along a and 1500 along b, with a harmonic mean of 456. A product of over 999 isn't given as a value, since it is only rough, and the k-mesh's noise can make it far too low.", "In this method it has few carriers, whose number rests on a slight overlap of the bands, so these figures are only rough.", "The remaining notes are on the crystal's structure and ground state.", "The ground state's bands, in r²SCAN, touch or overlap only slightly, and that functional can close a real gap."]}, "run_times": {"this_property": ["r²SCAN single point with band energies (6 atoms, 384 k-points, bands at 125 k-points): 9 s on 4 vCPUs (Intel Xeon).", "r²SCAN single point with band energies, 9 runs (6 atoms, 384 k-points): from 5 s (bands at 320 k-points) to 19 s (bands at 2,760 k-points) on 16 vCPUs (Intel Xeon), summing to 89 s.", "BoltzTraP2, band interpolation and Boltzmann transport, 4 runs (6 atoms, 2 bands): from 2 s (125 irreducible k-points) to 19 s (2,070 irreducible k-points) on 4 vCPUs (Intel Xeon), summing to 28 s.", "BoltzTraP2, band interpolation and Boltzmann transport (6 atoms, 2 bands, 5,520 irreducible k-points): 82 s on 32 vCPUs (Intel Xeon).", "Together these used 70 vCPU-minutes."]}}